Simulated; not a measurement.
{"formula": "KVO3", "space_group": "Pbcm", "property": "relaxed structure and ground state", "method": {"name": "r²SCAN0", "program": "dft", "in_general": "The crystal is relaxed with density functional theory in a plane-wave PAW code, using r²SCAN0, a hybrid of r²SCAN with a quarter of exact exchange, with spin. DFT starts from a learned potential's guess (PET-MAD or PET-OMat) where that lies near the starting structure, and from the starting structure too where the guess goes far. A few collinear magnetic orders are tried wherever a moment survives, and the relaxation keeps the starting symmetry unless such an order lowers it. All this is at 0 K, for perfectly ordered crystals, without zero-point energy, spin–orbit coupling, a Hubbard U or long-range dispersion forces. Here r²SCAN relaxes each crystal first and searches its magnetic orders. r²SCAN0 then relaxes it again on a coarser k-mesh, and its energy is corrected to the usual mesh by the change that r²SCAN shows between the two. In HSE06, where we tested it, that leaves an error of about 2 meV per atom in an insulator, and up to 20 in a metal. Where both functionals give a crystal no moments and a gap of over 0.15 eV, and r²SCAN shows that the coarser mesh displaces its structure, that is corrected in the same way."}, "values": {"volume_Å3_per_atom": 15.49, "density_g_per_cm3": 2.96, "formation_energy_eV_per_atom": -2.537, "band_gap_eV": 5.88, "least_direct_gap_eV": 5.88, "magnetic_order": "none"}, "structure": {"cell": {"a": 5.18, "b": 10.647, "c": 5.619}, "sites": [["K", "4d", 0.0608, 0.104, 0.25], ["V", "4d", 0.4775, 0.8393, 0.25], ["O", "4c", 0.4128, 0.25, 0], ["O", "4d", 0.1644, 0.8514, 0.25], ["O", "4d", 0.3916, 0.4765, 0.25]], "relaxed_in": "r²SCAN0", "starting_structure": "a measured one from the Crystallography Open Database", "before_relaxation": {"space_group": "Pbcm", "cell": {"a": 5.176, "b": 10.794, "c": 5.68}, "sites": [["K", "4d", 0.0643, 0.1046, 0.25], ["V", "4d", 0.4765, 0.8383, 0.25], ["O", "4c", 0.4112, 0.25, 0], ["O", "4d", 0.1602, 0.8514, 0.25], ["O", "4d", 0.3893, 0.4759, 0.25]]}}, "measured": ["Measured at an unlisted temperature: a = 5.176 Å, b = 10.794 Å and c = 5.680 Å (Hawthorne and Calvo, Journal of Solid State Chemistry 22, 157, 1977; COD 1527491). The relaxed volume is 2.4% smaller. In the measured cell, the relaxed fractional coordinates put every atom within 0.03 Å of its measured place."], "notes_on_the_results": {"notes": ["Relaxed KVO₃: space group Pbcm, 20 atoms in the primitive cell, 15.49 Å³ per atom, 2.96 g/cm³", "Neighbours: K has 10 O at 2.71 to 3.40 Å [2 more O at 3.96 Å]. V has 4 O (1 at 1.61, 1 at 1.63 and 2 at 1.79 Å) [VO₄ tetrahedron, uneven bonds, angles 103 to 111°]. O1 has 2 V at 1.79 Å (143° apart) and 2 K at 2.78 Å. O2 has 1 V at 1.63 Å and 4 K (1 at 2.74, 1 at 2.88 and 2 at 3.08 Å). O3 has 1 V at 1.61 Å and 4 K (1 at 2.71, 1 at 3.15 and 2 at 3.40 Å). The shortest V–V distance is 3.39 Å, K–V 3.46 Å and K–K 3.63 Å.", "Formation energy: −2.537 eV per atom, from bcc K (space group Im-3m), bcc V (space group Im-3m, ferromagnetic in the lowest state that our search found in r²SCAN0, unlike the real metal) and O₂ molecules.", "Magnetism: no moments.", "r²SCAN had relaxed the crystal to 15.67 Å³ per atom.", "Band gap (r²SCAN0): 5.88 eV, direct, at the zone-boundary point k = (0.5, 0, 0). On this structure r²SCAN's gap is 3.59 eV, from a point near k = (0.5, 0, 0.33) to the zone-boundary point k = (0.5, 0, 0), and its least direct gap is 3.61 eV. Here k is in the reciprocal axes of the conventional cell."]}, "run_times": {"this_calculation": ["r²SCAN single point, 4 runs (20 atoms): from 6 s (12 k-points) to 18 s (144 k-points) on 4 vCPUs (AMD EPYC), summing to 56 s.", "r²SCAN relaxation (20 atoms, 36 k-points, 7 steps): 9 s on 16 vCPUs (Intel Xeon).", "r²SCAN0 relaxation (20 atoms, 12 k-points, 6 steps): 33 s on 16 vCPUs (AMD EPYC).", "r²SCAN single point with band energies (20 atoms, 36 k-points, bands at 73 k-points): 6 s on 16 vCPUs (AMD EPYC).", "r²SCAN single point with band energies (20 atoms, 36 k-points, bands at 11 k-points): 9 s on 4 vCPUs (AMD EPYC).", "r²SCAN0 single point with band energies (20 atoms, 18 k-points, bands at 2 k-points): 15 s on 16 vCPUs (AMD EPYC).", "Together these used 21 vCPU-minutes."]}}